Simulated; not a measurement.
{"formula": "Ag2Al2GeO6", "space_group": "C2/m", "property": "Seebeck coefficient against doping and temperature", "of": {"carriers": "holes"}, "method": {"name": "Boltzmann equation at a constant relaxation time, on r²SCAN's bands with spin–orbit coupling", "program": "The DFT code and BoltzTraP2 26.3.1", "known_error": "In our only tests with gaps over 1 eV in r²SCAN, on three oxides and TiCoSb, whose gaps reach 2.2 eV, it fell short of all 14 measured coefficients, typically by a third."}, "notes": ["BoltzTraP2 interpolated the bands from 281 k-points that symmetry leaves distinct, and misses further points near the edges by about 1 meV.", "Each mass is that of one parabolic band with as many holes and the same conductivity or Seebeck coefficient.", "The values without an axis are for grains of all orientations side by side. In so low a symmetry the axes are the conductivity's principal ones, which are found anew at each doping and temperature.", "While one sign of carrier conducts, the coefficient depends on how the relaxation time changes with energy, and not on its length. The second set of values has scattering in proportion to the density of states, which in doped crystals missed measurements by more, nearly always falling short, and sometimes had the wrong sign.", "Doping only moves the Fermi level in the static crystal's bands, which is crude at 10²¹ per cm³. Phonon drag and polarons are left out, and whether the crystal can be so doped or so heated isn't calculated.", "The remaining notes are on the crystal's structure and ground state.", "r²SCAN puts Cu's and Ag's filled d levels too high, so such a compound's gap is typically 0.8 to 1.5 eV too narrow, and can close."], "caution": "Some of these results are doubtful; see the notes after them.", "structure": {"cell": {"a": 4.938, "b": 8.585, "c": 7.093, "beta": 119.51}, "sites": [["Ag", "4g", 0, 0.3329, 0], ["Al", "4h", 0, 0.3378, 0.5], ["Ge", "2c", 0, 0, 0.5], ["O", "4i", 0.2179, 0, 0.3482], ["O", "8j", 0.2762, 0.1683, 0.6581]], "relaxed_in": "r²SCAN", "starting_structure": "a calculated one from the Alexandria database"}, "values": {"net_doping_per_cm3": [1e+18, 1e+19, 1e+20, 1e+21], "seebeck_coefficient_microvolt_per_K": {"300 K": [664, 466, 270, 89], "600 K": [732, 533, 335, 141], "900 K": [767, 569, 370, 173]}, "seebeck_coefficient_with_scattering_by_density_of_states_microvolt_per_K": {"300 K": [632, 434, 244, 87], "600 K": [720, 522, 325, 138], "900 K": [760, 562, 364, 170]}, "seebeck_coefficient_by_axis_microvolt_per_K": {"best conducting": {"300 K": [659, 461, 265, 85], "600 K": [727, 529, 331, 139], "900 K": [764, 566, 367, 172]}, "second": {"300 K": [670, 472, 276, 93], "600 K": [738, 539, 341, 146], "900 K": [773, 574, 376, 178]}, "third": {"300 K": [666, 468, 273, 89], "600 K": [731, 533, 335, 137], "900 K": [762, 564, 366, 166]}}, "conductivity_over_relaxation_time_1e18_per_ohm_m_s": {"300 K": [0.012, 0.12, 1.2, 12], "600 K": [0.012, 0.12, 1.2, 12], "900 K": [0.012, 0.12, 1.2, 11]}, "conductivity_over_relaxation_time_by_axis_1e18_per_ohm_m_s": {"best conducting": {"300 K": [0.018, 0.18, 1.7, 16], "600 K": [0.016, 0.16, 1.6, 16], "900 K": [0.016, 0.16, 1.6, 15]}, "second": {"300 K": [0.013, 0.13, 1.3, 13], "600 K": [0.013, 0.13, 1.3, 13], "900 K": [0.013, 0.13, 1.3, 13]}, "third": {"300 K": [0.006, 0.06, 0.6, 5.9], "600 K": [0.0059, 0.059, 0.59, 5.8], "900 K": [0.0057, 0.057, 0.57, 5.5]}}, "fermi_level_below_the_valence_band_top_eV": {"300 K": [-0.14, -0.08, -0.01, 0.09], "600 K": [-0.32, -0.2, -0.08, 0.08], "900 K": [-0.52, -0.34, -0.16, 0.05]}, "conductivity_mass_in_electron_masses": {"300 K": [2.3, 2.3, 2.3, 2.4], "600 K": [2.4, 2.4, 2.4, 2.4], "900 K": [2.4, 2.4, 2.4, 2.5]}, "seebeck_mass_in_electron_masses": {"300 K": [3.8, 3.8, 3.7, 3.1], "600 K": [3.2, 3.2, 3.1, 2.8], "900 K": [2.8, 2.8, 2.8, 2.5]}, "highest_power_factor_over_relaxation_time_1e10_W_per_m_K2_s": {"300 K": 12, "600 K": 24, "900 K": 34}, "doping_at_that_power_factor_per_cm3": {"300 K": 4e+20, "600 K": 7e+20, "900 K": 1e+21}, "seebeck_coefficient_at_that_power_factor_microvolt_per_K": {"300 K": 160, "600 K": 166, "900 K": 173}, "gap_of_these_bands_eV": 1.96}, "ground_state": {"method": "r²SCAN", "program": "dft", "energy_above_hull_meV_per_atom": 50, "magnetic_order": "none"}, "notes_on_the_results": {"notes": ["The bands have a gap of 1.96 eV, against a gap of 1.97 eV without spin–orbit coupling.", "Within 0.3 eV of their top, the valence bands have maxima at a point near k = (0.13, 0.01, 0.17) (2 valleys). Here k is in the reciprocal axes of the conventional cell. Valleys with a barrier of under 15 meV between them count as one.", "The highest power factor is sought among the dopings of 10¹⁷ to 10²¹ per cm³ that give the coefficient the carriers' own sign, and leave the Fermi level within 0.5 eV of the gap. At 900 K it is still rising at one of those limits.", "The remaining notes are on the crystal's structure and ground state.", "The crystal's relaxation moved far from the starting structure."]}, "run_times": {"this_property": ["r²SCAN+SOC single point with band energies, 3 runs (11 atoms, 80 k-points): from 9 s (bands at 47 k-points) to 22 s (bands at 98 k-points) on 16 vCPUs (Intel Xeon), summing to 50 s.", "BoltzTraP2, band interpolation and Boltzmann transport (11 atoms, 3 bands, 281 irreducible k-points): 5 s on 4 vCPUs (AMD EPYC).", "BoltzTraP2, band interpolation and search for valleys (11 atoms, 3 bands, 281 irreducible k-points): 4 s on 4 vCPUs (AMD EPYC).", "Together these used 14 vCPU-minutes."]}}